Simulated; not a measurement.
{"formula": "LaPd2As2", "space_group": "I4/mmm", "property": "relaxed structure and ground state", "method": {"name": "vdW-DF2", "program": "VASP 6.6.1", "in_general": "The crystal is relaxed with density functional theory in VASP, a plane-wave PAW code, using vdW-DF2, a nonlocal van der Waals functional, with spin. DFT starts from a learned potential's guess (PET-MAD or PET-OMat) where that lies near the starting structure, and from the starting structure too where the guess goes far. A few collinear magnetic orders are tried wherever a moment survives, and the relaxation keeps the starting symmetry unless such an order lowers it. All this is at 0 K, for perfectly ordered crystals, without zero-point energy, spin–orbit coupling or a Hubbard U. VASP gives the energies, forces and stresses, and our own optimiser moves the atoms and the cell, with the stress corrected for the finite cutoff."}, "structure": {"cell": {"a": 4.534, "c": 10.786}, "sites": [["La", "2a", 0, 0, 0], ["Pd", "4d", 0, 0.5, 0.25], ["As", "4e", 0, 0, 0.3791]], "relaxed_in": "vdW-DF2", "starting_structure": "a calculated one from the Materials Project", "before_relaxation": {"space_group": "I4/mmm", "cell": {"a": 4.33, "c": 10.443}, "sites": [["La", "2a", 0, 0, 0], ["Pd", "4d", 0, 0.5, 0.25], ["As", "4e", 0, 0, 0.3796]]}}, "values": {"volume_Å3_per_atom": 22.18, "density_g_per_cm3": 7.51, "formation_energy_eV_per_atom": -0.741, "band_gap_eV": 0.0, "magnetic_order": "none"}, "notes_on_the_results": {"notes": ["Relaxed LaPd₂As₂: space group I4/mmm, 5 atoms in the primitive cell, 22.18 Å³ per atom, 7.51 g/cm³", "Neighbours: La has 8 As at 3.46 Å and 8 Pd at 3.52 Å [2 more As at 4.09 Å]. Pd has 4 As at 2.66 Å, 4 Pd at 3.21 Å and 4 La at 3.52 Å [PdAs₄ tetrahedron, angles 106 to 117°]. As has 1 As at 2.61 Å, 4 Pd at 2.66 Å and 4 La at 3.46 Å.", "Formation energy: −0.741 eV per atom, from double hcp La (space group P6_3/mmc), fcc Pd (space group Fm-3m, ferromagnetic in vdW-DF2, unlike the real metal) and grey As (space group R-3m).", "Magnetism: no moments. No lower state came from starting with parallel spins.", "Band gap (vdW-DF2): none, so it is a metal. The density of states at the Fermi level, averaged over about 0.1 eV, is 0.39 per eV per atom."]}, "run_times": {"this_calculation": ["VASP, vdW-DF2 single point, 4 runs (5 atoms): from 33 s (75 k-points, spin-polarised, light settings) to 80 s (400 k-points) on 16 vCPUs (AMD EPYC), summing to 3.6 min.", "The learned potential PET-OMat, finite-difference Hessian to precondition DFT's relaxation (5 atoms): 11 s on 4 vCPUs (AMD EPYC).", "VASP, vdW-DF2 relaxation (5 atoms, 200 k-points, 4 steps): 2.5 min on 16 vCPUs (AMD EPYC).", "VASP, vdW-DF2 single point with band energies (5 atoms, 400 k-points, bands at 111 k-points): 2.0 min on 16 vCPUs (AMD EPYC).", "Together these used 2.2 vCPU-hours."]}}